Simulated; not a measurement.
{"formula": "Cs2CaMnF6", "space_group": "Fm-3m", "property": "electric field gradients and quadrupole couplings", "method": {"name": "r²SCAN+U (U = 1.7 eV on Mn)", "program": "dft", "known_error": "In our tests on 74 crystals, none a known magnet or with a U, 83 quadrupole couplings lay typically 10% from the measured ones, but small ones can be far off, and in four salts with nearly degenerate d orbitals Fe's Mössbauer splittings were mostly 1.6 to 3 times too large."}, "notes": ["The gradients are for atoms at rest. Vzz is the tensor's principal value of largest size.", "The gradients are those of the magnetic state, whose order, uneven filling of the orbitals or slight distortion can give a site a gradient or an asymmetry that the structure's symmetry forbids. Where it makes a site's atoms differ, the largest is given.", "The remaining notes are on the crystal's structure and ground state.", "In our tests on five chlorides and bromides, the gap in r²SCAN with a U was up to 1.5 eV too narrow. We have tested no fluoride, whose gap may be several eV too narrow.", "r²SCAN+U can choose the wrong magnetic order, or give one to a crystal that really has none."], "caution": "The crystal's structure or ground state is in some doubt; see the notes after the results.", "values": {"sites": {"Cs": {"Vzz_1e21_V_per_m2": 0.0}, "Ca": {"Vzz_1e21_V_per_m2": 0.0}, "Mn": {"Vzz_1e21_V_per_m2": 0.0}, "F": {"Vzz_1e21_V_per_m2": 4.31, "asymmetry": 0.0, "Vzz_axis": "along ⟨100⟩ (along its bonds to Ca and Mn)"}}}, "structure": {"cell": {"a": 8.84}, "sites": [["Cs", "8c", 0.25, 0.25, 0.25], ["Ca", "4a", 0, 0, 0], ["Mn", "4b", 0.5, 0.5, 0.5], ["F", "24e", 0.2568, 0, 0]], "relaxed_in": "r²SCAN+U (U = 1.7 eV on Mn)", "starting_structure": "a guess, made by putting other elements into another crystal's structure, and relaxing or resizing it with learned potentials"}, "ground_state": {"method": "r²SCAN+U", "program": "dft", "energy_above_hull_meV_per_atom": 0, "magnetic_order": "ferromagnetic", "kind_of_order_is_decided_in_this_method": false}, "notes_on_the_results": {"notes": ["Among the atoms of F, Vzz lies along 3 different directions.", "By Löwdin's projections, F's p orbital along the axis of Vzz holds 1.86 electrons, and the two across it 1.90 each on average. These counts move charge from anions to cations, so they compare only between sites with like neighbours, and to about 0.03 electron. In our tests an imbalance of under 0.2 electron followed the gradient poorly.", "The remaining notes are on the crystal's structure and ground state.", "The magnetic order is undecided, since the lowest states are too close to rank with confidence.", "The gap depends on the order: in r²SCAN+U and on the same k-points, another state, with opposed spins and no net moment, has a gap that is 0.26 eV wider."]}, "run_times": {"this_property": ["r²SCAN+U single point with electric field gradients (10 atoms, 6×6×6 k-mesh, spin-polarised): 11 s on 4 vCPUs (Intel Xeon).", "r²SCAN+U single point (10 atoms, 6×6×6 k-mesh, spin-polarised): 12 s on 4 vCPUs (Intel Xeon).", "Together these used 92 vCPU-seconds."]}}